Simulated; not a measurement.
{"formula": "NdMgNi4H4", "space_group": "Pmn2_1", "property": "Bader charges", "method": {"name": "r²SCAN, with Bader's analysis of the density", "program": "our DFT code", "known_error": "In our tests on ten compounds of lanthanides with 4f in the core, our DFT code's charge on the lanthanide was 0.03 to 0.08 e higher than VASP's, and no other element's differed by more."}, "notes": ["Sites are numbered by element in the order of the structure's list, and are given only where an element's atoms differ by 0.05 e or more.", "A Bader charge is not an oxidation state: in a salt it's usually smaller, and in an alloy it also counts how the atoms share the space.", "Our own script averages the atoms' charges, and gives any maximum of the density on a bond between two like atoms of a non-metal or metalloid to those atoms.", "Electrons between the atoms, as in an electride, count as an atom's unless the density has a maximum there.", "The remaining notes are on the crystal's structure and ground state.", "Nd is calculated as trivalent, with its 4f electrons held in the core, so their moment and levels are left out. Its PAW file is pslibrary's, regenerated with an added f projector that was set by agreement with VASP."], "caution": "The crystal's structure or ground state is in some doubt; see the notes after the results.", "values": {"mean_charges_e": {"Nd": 1.57, "Mg": 1.58, "Ni": -0.32, "H": -0.47}, "charges_of_unlike_sites_e": {"Ni1": -0.14, "Ni2": -0.37, "Ni3": -0.38, "H1": -0.4, "H2": -0.49, "H3": -0.49}, "mean_basin_volumes_Å3": {"Nd": 17.8, "Mg": 6.0, "Ni": 14.1, "H": 5.0}}, "structure": {"cell": {"a": 5.046, "b": 5.436, "c": 7.318}, "sites": [["Nd", "2a", 0, 0.2038, 0], ["Mg", "2a", 0, 0.6857, 0.2218], ["Ni", "2a", 0, 0.053, 0.62], ["Ni", "2a", 0, 0.5072, 0.6022], ["Ni", "4b", 0.2426, 0.2725, 0.379], ["H", "2a", 0, 0.5664, 0.8213], ["H", "2a", 0, 0.7796, 0.5093], ["H", "4b", 0.2517, 0.0132, 0.2553]], "relaxed_in": "r²SCAN", "starting_structure": "a calculated one from the Materials Project"}, "ground_state": {"method": "r²SCAN", "program": "our DFT code", "energy_above_hull_meV_per_atom": 78, "magnetic_order_without_4f_moments": "antiferromagnetic"}, "notes_on_the_results": {"notes": ["The remaining notes are on the crystal's structure and ground state.", "DFT often gives a metal weak moments, outside its 4f shells, that the real one lacks, so this one's may not be real."]}, "run_times": {"this_property": ["Our DFT code, r²SCAN single point with Bader charges (40 atoms, 210 k-points, spin-polarised): 2.1 min on 16 vCPUs (AMD EPYC)."]}}